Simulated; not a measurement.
{"formula": "CaSb2F12", "space_group": "C2", "property": "second-order optical susceptibility", "method": {"name": "r²SCAN perturbation theory to third order, for the electrons at low frequency with the ions held, on the structure from r²SCAN+rVV10", "program": "The DFT code, with our own scripts for the figures over directions", "known_error": "In our tests on 17 crystals with gaps over 1.5 eV in r²SCAN, a main entry was typically 15% from the one measured with infrared light and at worst 3 times it, in NaNO₂, and small entries were far rougher."}, "notes": ["The response has local fields but no excitons, and keeps r²SCAN's own gap, which is about 5.8 eV on its k-mesh, though a mesh can miss the band edges.", "d is half of χ⁽²⁾, in Voigt's notation with x along a, y along b and z normal to both. Symmetry, and Kleinman's at low frequency, gives the entries that aren't listed, and all change sign in the inverted crystal.", "A powder's d is Kurtz and Perry's root mean square over orientations, which ignores phase matching. The largest d is a size, without its sign.", "Miller's ratio is the powder's d over the cube of the mean linear susceptibility.", "The values leave out spin–orbit coupling.", "The remaining notes are on the crystal's structure and ground state.", "The gap of a halide in r²SCAN+rVV10 is typically 25 to 35% too narrow, by our tests."], "caution": "The crystal's structure or ground state is in some doubt; see the notes after the results.", "values": {"powder_d_pm_per_V": 0.11, "largest_d_with_pump_and_harmonic_polarised_alike_pm_per_V": 0.16, "light_polarised_for_that_d": "along b", "d_pm_per_V": {"d22": -0.16, "d16": 0.16, "d23": 0.0, "d14": 0.0}, "refractive_indices_for_light_polarised": {"at θ = 64° from z and φ = 0° from x": 1.44, "along b": 1.44, "at θ = 26° from z and φ = 180° from x": 1.444}, "miller_ratio_pm_per_V": 0.088}, "structure": {"cell": {"a": 5.096, "b": 8.771, "c": 9.594, "beta": 100.69}, "sites": [["Ca", "2a", 0, 0, 0], ["Sb", "4c", 0.0962, 0.6661, 0.2765], ["F", "4c", 0.0956, 0.5188, 0.8573], ["F", "4c", 0.0995, 0.8121, 0.8574], ["F", "4c", 0.1589, 0.1678, 0.8576], ["F", "4c", 0.1881, 0.6643, 0.6269], ["F", "4c", 0.21, 0.0076, 0.6267], ["F", "4c", 0.2154, 0.3262, 0.6263]], "relaxed_in": "r²SCAN+rVV10", "starting_structure": "a guess, made by putting other elements into another crystal's structure, and relaxing or resizing it with learned potentials"}, "ground_state": {"method": "r²SCAN+rVV10", "program": "dft", "energy_above_hull_meV_per_atom": 7, "magnetic_order": "none"}, "notes_on_the_results": {"notes": ["The remaining notes are on the crystal's structure and ground state.", "The crystal's relaxation began in space group P1 with 15 atoms in the primitive cell, and ended within 0.03 Å of the higher symmetry of space group C2.", "The crystal lies 7 meV per atom above another structure of this formula, one built by analogy with a form of MnSb₂F₁₂, in space group P-1."]}, "run_times": {"this_property": ["r²SCAN DFPT Raman tensors and χ⁽²⁾ with their ground state (15 atoms, 18 k-points, 48-point k-mesh for the density and further k-points of its own for the field's response): 89 s on 16 vCPUs (Intel Xeon)."]}}